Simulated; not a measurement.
{"film": "amorphous La₂O₃", "guest": "In", "method": "Plane-wave PAW DFT in our DFT code, at Γ, in fixed periodic cells with one added atom of the guest. Many starts were proposed by a learned potential, and r²SCAN found every structure here, with a cutoff of 330 eV, coarse grids and a held total spin. Energies are single points at those structures, with a free spin and the program's search for lower electronic states, in r²SCAN, r²SCAN+rVV10 and PBEsol at 570 eV, and in HSE06 and DD-PBE0 at 510 eV. (The cutoffs are smooth, and the program's warnings quote their upper ends, 10% higher.) Another method may prefer another site, spin or path than r²SCAN's. DD-PBE0 is PBE0 with 1/ε∞ of exact exchange, here 0.24. A full shell with a wide gap was tested for a magnetic state only in r²SCAN. There is no spin–orbit coupling, and no thermal or zero-point term. A cell's highest filled and lowest empty Kohn–Sham levels are given where they lie at the guest, shifted for its images, which can put them outside the gap.", "cells": "The film is modelled by 6 periodic cells, with no surface, which were chosen from 9 for a low energy and a wide gap. First the learned potential PET-MAD-S 1.6 quenched them from the melt at a median rate of about 400 K/ps, with springs to keep hot anions from pairing. r²SCAN, in an earlier build of our DFT code, then aged each by keeping whichever of over 100 local disturbances lowered it, and r²SCAN+rVV10 relaxed it to zero stress. This record uses 1 of them. Cell 2 is left out, as its film partly crystallised during the searches. Cell 3 is left out, as its film partly crystallised during the searches.", "check_against_measurements": "We found no measured energy of solution or charge level to check these against. Ten ions' bonds in silica, two silicate glasses and As₂Se₃ were a mean of 3.7% from those in X-ray absorption, and mostly too long, which missed our mark of 3%. The measured ions have compensating charges nearby, which these lack, and six are in a glass of another composition.", "known_errors": "Cells scatter by a median 0.14 eV, and in 10 trials another seed's first search moved the stablest energy by a mean of 0.15 eV (each about 6% of a typical one), and at worst by 0.65 eV. In cells four times as large, 9 energies at charge +1 moved by a mean of 0.02 eV (about 1%), 16 at +2 by 0.10 eV (2%), and 10 at higher charges by 0.25 eV (5%), and at worst by 0.53 eV. About a tenth of charged sites have a potential that is centred away from the guest, and can be further off. VASP's r²SCAN, at the same structures, differed from 21 energies of solution by a mean of 0.04 eV (1.5%). A search twice as hard found a site over 0.1 eV lower for 16 of 81 charges, and ended that much higher for 3. Real films have rarer and deeper sites, and other defects, than a few small cells do, and their density may differ.", "film_alone": {"atoms_in_a_cell": {"La": 42, "O": 63}, "density_g_per_cm3": 6.28, "r²SCAN_permittivity_at_Γ_as_a_median_of_three_cells": {"static": 26.45, "optical": 4.24}, "gap_at_Γ_eV": {"r²SCAN": 3.87, "r²SCAN+rVV10": 3.78, "PBEsol": 3.37, "HSE06": 4.91, "DD-PBE0": 5.56}}, "definitions": "An energy of solution is that of moving one atom from its own crystal (tetragonal In, relaxed in each semilocal method on a dense mesh), or from the vacuum, to the lowest site found in a cell. Any electrons go to or from the middle of that method's gap. A real contact sets another Fermi level, and each eV higher adds the charge × 1 eV, so a negative energy needn't mean that the metal dissolves. A charge is the whole cell's, and needn't be the guest's oxidation state. Its images are corrected by Kumagai and Oba's scheme. Charges from 0 to +3 were tried. A learned potential relaxed over 100 starts in a cell, in its voids and its bonds, and at each charge r²SCAN relaxed the lowest few and some others. In cell 3 r²SCAN also started from low sites found there for Sn. The guest replaces no atom, so a slow reaction with the film could end lower. A charge has values only if r²SCAN leaves no loose electron, hole or spin in the film in at least half of the cells, though the film's own bonds may take up or give a pair of electrons. A level under 0 or over the gap lies in a band. Two of the film's atoms count as bonded up to 0.33 Å over their covalent radii's sum, unless both are Si, Ge, B or P and they share two or more N, O or C neighbours. A bond is listed as broken or made only if their distance also changes by over 0.5 Å, and a metal's contacts with metals, Si or Ge aren't listed.", "stablest_charge_at_mid-gap": {"r²SCAN": "+1", "r²SCAN+rVV10": "+1", "PBEsol": "+1", "HSE06": "+3", "DD-PBE0": "+3"}, "references'_moments_μB": {"the_free_atom": 1.0}, "mean_charge_levels_over_the_valence_edge_eV": {"r²SCAN": {"+3/+1": 1.85, "+1/0": 2.7}, "r²SCAN+rVV10": {"+3/+1": 1.82, "+1/0": 2.7}, "PBEsol": {"+3/+1": 1.54, "+1/0": 2.3}, "HSE06": {"+3/+1": 2.6, "+1/0": 3.31}, "DD-PBE0": {"+3/+1": 2.92, "+1/0": 3.66}}, "methods_agree_on": {"the_stablest_charge": false, "the_sign_from_its_crystal": true, "the_sign_from_the_free_atom": true}, "by_charge": {"0": {"mean_from_its_crystal_eV": {"r²SCAN+rVV10": 1.02, "PBEsol": 1.16}, "mean_from_the_free_atom_eV": {"r²SCAN+rVV10": -1.63, "PBEsol": -1.57, "HSE06": -0.81, "DD-PBE0": -0.81}, "r²SCAN_lowest_sites": {"cell 1": {"film's_bonds_changed": {"broken": {"La–O": 5}, "made": {"La–O": 5}}, "neighbours_Å": "O 2.11, O 2.19, La 3.30, La 3.42, La 3.49, La 3.71", "guest's_Bader_charge_e": 0.19, "cell's_moment_μB": 1.0, "guest's_Hirshfeld_moment_μB": 0.34, "highest_filled_level": {"over_the_film's_valence_edge_eV": 2.36, "share_on_the_guest": 0.39}, "lowest_empty_level": {"over_the_film's_valence_edge_eV": 3.32, "share_on_the_guest": 0.3}, "atoms_within_3.6_Å_of_the_guest_xyz": "O -0.10 -2.10 0.14; O -2.13 0.20 0.48; La -1.67 2.70 -0.51; La 2.05 0.35 2.57; O 1.17 -1.39 -2.79; La -0.35 0.50 -3.37; La 3.04 -1.03 -1.37; O 3.44 0.69 0.18; O -1.89 -1.41 -2.63; O 0.50 3.55 0.25"}}}, "+2": {"mean_from_its_crystal_eV": {"r²SCAN+rVV10": 1.06, "PBEsol": 1.19}, "mean_from_the_free_atom_eV": {"r²SCAN+rVV10": -1.58, "PBEsol": -1.54, "HSE06": -1.15, "DD-PBE0": -1.16}, "r²SCAN_lowest_sites": {"cell 1": {"charge_correction_in_that_eV": 0.25, "film's_bonds_changed": {"broken": {"La–O": 3}, "made": {"La–O": 1}}, "neighbours_Å": "O 2.04, O 2.11, O 2.13, La 3.34, La 3.46", "guest's_Bader_charge_e": 1.21, "cell's_moment_μB": 1.0, "guest's_Hirshfeld_moment_μB": 0.35, "highest_filled_level": {"over_the_film's_valence_edge_eV": 1.11, "share_on_the_guest": 0.35}, "lowest_empty_level": {"over_the_film's_valence_edge_eV": 2.21, "share_on_the_guest": 0.36}}}}, "+3": {"mean_from_its_crystal_eV": {"r²SCAN+rVV10": 0.34, "PBEsol": 0.84}, "mean_from_the_free_atom_eV": {"r²SCAN+rVV10": -2.3, "PBEsol": -1.88}, "r²SCAN_lowest_sites": {"cell 1": {"charge_correction_in_that_eV": 0.32, "film's_bonds_changed": {"broken": {"La–O": 15}, "made": {"La–O": 9}}, "neighbours_Å": "O 2.12, O 2.13, O 2.26, O 2.27, O 2.33, O 2.34", "guest's_Bader_charge_e": 1.87, "cell's_moment_μB": 0, "atoms_within_3.6_Å_of_the_guest_xyz": "O -1.47 -0.99 1.16; O 1.48 0.77 -1.33; O -1.46 1.16 -1.27; O -0.07 1.73 1.48; O 1.64 -1.12 1.23; O -0.05 -1.85 -1.43; La 3.29 0.50 0.20; La -1.84 2.98 0.16; La -2.28 -2.69 -0.27; La -0.03 -2.32 2.70; La -2.09 0.53 2.85"}}}}, "run_times": ["the guest's starting places, by geometry alone: 6 s on 4 vCPUs (AMD EPYC).", "relaxations with a learned potential, and not DFT, 8 runs (106 atoms): 6 to 20 s each on one shared H100.", "relaxations at each charge, in r²SCAN at the searches' cutoff, in our DFT code (106 atoms): 6,959 s on 8 vCPUs (AMD EPYC 9755).", "relaxations at each charge, in r²SCAN at the searches' cutoff, in our DFT code (106 atoms): 1,072 s on 4 vCPUs (AMD EPYC 9755).", "single points in r²SCAN, then r²SCAN+rVV10, then PBEsol, with the search for lower states, in our DFT code, 5 runs (105 to 106 atoms): 85 to 764 s each on 8 vCPUs (AMD EPYC, AMD EPYC 9755).", "single points in HSE06, then DD-PBE0, with the search for lower states, in our DFT code (105 atoms): 14 s on one H200.", "relaxations of the film with the guest taken out, in r²SCAN at the searches' cutoff, in our DFT code (105 atoms): 1,488 s on 4 vCPUs (AMD EPYC 9755).", "single points in r²SCAN, with the search for lower states, in our DFT code (105 atoms): 233 s on 8 vCPUs (AMD EPYC 9755).", "single points in HSE06, then DD-PBE0, with the search for lower states, in our DFT code, 4 runs (106 atoms): 16 to 61 s each on one H100.", "the free atom in r²SCAN, in our DFT code (1 atoms): 252 s on 8 vCPUs (AMD EPYC).", "the free atom in r²SCAN+rVV10, in our DFT code (1 atoms): 210 s on 8 vCPUs (AMD EPYC).", "the free atom in PBEsol, in our DFT code (1 atoms): 164 s on 8 vCPUs (AMD EPYC).", "the free atom in HSE06, in our DFT code (1 atoms): 143 s on 8 vCPUs (AMD EPYC).", "the free atom in DD-PBE0, in our DFT code (1 atoms): 154 s on 8 vCPUs (AMD EPYC).", "the guest's own crystal, relaxed in r²SCAN, in our DFT code (1 atoms): 46 s on 8 vCPUs (AMD EPYC).", "the guest's own crystal, relaxed in r²SCAN+rVV10, in our DFT code (1 atoms): 32 s on 8 vCPUs (AMD EPYC).", "the guest's own crystal, relaxed in PBEsol, in our DFT code (1 atoms): 26 s on 8 vCPUs (AMD EPYC)."]}